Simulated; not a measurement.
{"formula": "KCoNpN3", "space_group": "P-1", "property": "magnetic ordering temperature, exchange couplings and magnons", "method": {"name": "r²SCAN linear response, with a classical Monte Carlo", "program": "The DFT code and UppASD 6.0.2", "known_error": "On insulators it came within a fifth of the measured ordering temperature for 10 of 16 in our first test, but within a quarter for only 3 of 11 in a second, where it gave 0.5 to 5 times the measured one."}, "notes": ["The spins are turned slightly, with all the electrons free to relax, and the energy is mapped on E = −Σ J e·e over pairs of unit vectors, so a positive J favours parallel spins.", "The response is on a k-mesh of 80 points, with 252 empty bands and a smearing of 0.05 eV.", "The Curie–Weiss temperature is much rougher than an ordering temperature, and can have the wrong sign where couplings compete.", "The remaining notes are on the crystal's structure and ground state.", "One of its competing phases is an azide, and r²SCAN makes azides too stable beside N₂. So an azide can seem stable though the real one would release energy by giving off N₂.", "A partly filled 5f shell has several states in r²SCAN, and a calculation can end in one that is up to 0.1 eV per atom above the lowest, with another gap and another ranking of the magnetic orders. An order of the 5f electrons can distort a crystal far more here than it really does: in our tests it strained a cubic one by 3.5%.", "The ground state's moments on neptunium are the spins alone, without the orbital moments that spin–orbit coupling brings. The real moments on neptunium, and their order, may be quite different, or they may vanish.", "r²SCAN puts the filled 5f levels of neptunium too high and the empty ones too low, so the real gap may be much wider than r²SCAN's.", "r²SCAN can choose the wrong magnetic order, or give one to a crystal that really has none.", "r²SCAN puts the magnetic metals Cr, Fe and Co too low in energy beside many of their compounds, so this crystal's energy above the hull may be too high."], "caution": "Some of these results are doubtful; see the notes after them.", "values": {"neel_temperature_K": null}, "structure": {"cell": {"a": 3.457, "b": 7.607, "c": 7.993, "alpha": 75.17, "beta": 89.35, "gamma": 87.03}, "sites": [["K", "2i", 0.2345, 0.1938, 0.2771], ["Co", "2i", 0.2417, 0.073, 0.9044], ["Np", "2i", 0.2675, 0.6642, 0.3408], ["N", "2i", 0.1962, 0.1615, 0.6572], ["N", "2i", 0.269, 0.8455, 0.0554], ["N", "2i", 0.2862, 0.5212, 0.6388]], "relaxed_in": "r²SCAN", "starting_structure": "a calculated one from the Alexandria database"}, "ground_state": {"method": "r²SCAN", "program": "dft", "energy_above_hull_meV_per_atom": 63, "magnetic_order": "antiferromagnetic"}, "notes_on_the_results": {"notes": ["Because of the f moments of Np, none of the figures below is given as a value.", "In this calculation it is an insulator, with a gap of 0.11 eV. That is judged on a k-mesh, between whose points so narrow a gap may close. Its spins are Co 1.43 and Np 1.65 μB, with what they induce around them. Spin–orbit coupling is left out, and the functional describes the f moments of Np badly, so what follows may be far from the truth.", "The chief couplings in meV, each with the first atom's number of such neighbours and how their spins lie: Co–Co −7.9 (1 at 2.37 Å, parallel), −27.4 (1 at 2.40 Å, opposed), −52.7 (2 at 3.46 Å, opposed); Co–Np +14.3 (1 at 2.94 Å, parallel), −28.5 (1 at 3.00 Å, opposed), +35.8 (1 at 4.03 Å, parallel); Np–Np +1.5 (1 at 3.42 Å, opposed), +1.9 (1 at 6.69 Å, opposed), 0.0 (1 at 6.69 Å, parallel). They are chosen by strength, number and nearness, and the strongest left out is Np–Np +4.9 (1 at 3.64 Å, parallel).", "All of one atom's couplings add up to: Co +208, Np +77.2 meV. In such a sum each counts as positive where it favours this order. The model fades them out between 7 and 14 Å, and each sum is of the faded ones, though the chief couplings are given whole. In the model, parallel spins lie 92 meV per spin above this order, with the structure held.", "In the model this order is stable against every small turn, so no spiral, canting or other order lies lower.", "In a classical Monte Carlo (UppASD) it orders at 109 K, against 644 K in mean field. In one direction its order has next to no stiffness, since its layers or chains are hardly coupled or since couplings cancel, and a lone layer or chain of such spins never quite orders. So the Monte Carlo's figure is only an estimate: the temperature at which the order spreads across the finite sample that was simulated, or across one of its layers. Whether and where the real crystal orders would depend on its anisotropy and on quantum fluctuations, which are left out. The Curie–Weiss temperature is −128 K for these classical spins.", "Magnons, by UppASD's linear spin-wave theory without anisotropy: their band is 332 meV wide, and long waves travel at 40 km/s in the fastest direction and 1.6 in the slowest. The highest magnons lie above this calculation's gap of about 0.11 eV, though the theory assumes that they lie far below the electrons' own excitations. So their bandwidth may be far too high.", "With the same couplings, quantum spins that all had one S would have mean-field and Curie–Weiss temperatures (S + 1)/S times as large as these classical ones. But the model's moments differ in size, and if the real spins do too, no such factor holds.", "The remaining notes are on the crystal's structure and ground state.", "The crystal's relaxation began in space group P2_1/m with 12 atoms in the primitive cell, and didn't keep that symmetry.", "Against the structure on which the magnetic orders were first compared, the lowest one's relaxation strains the crystal by up to 2.9% and shifts atoms by up to 0.19 Å."]}, "run_times": {"this_property": ["r²SCAN single point (24 atoms, 48 k-points, spin-polarised, light settings): 56 s on 16 vCPUs (Intel Xeon).", "r²SCAN single point with exchange couplings (24 atoms, 80 k-points, spin-polarised): 66 min on 32 vCPUs (Intel Xeon).", "UppASD, classical Heisenberg Monte Carlo temperature scan with the model's ground state and spin waves (8 spins and 930 couplings per cell, supercells of some thousands of spins): 26 s on 16 vCPUs (AMD EPYC).", "Together these used 35 vCPU-hours."]}}